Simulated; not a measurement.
{"formula": "Cu2CdSiSe2S2", "space_group": "C2", "property": "point defect", "of": {"defect": "Cu vacancy"}, "method": {"name": "r²SCAN supercell at one k-point, searched from several starting structures in PBEsol, corrected for its size, and set against HSE06's band edges", "program": "VASP 6.6.1, with our DFT code for the band edges and the permittivity, and pydefect 0.10.1 for the correction"}, "notes": ["Charges from +1 to −1 were calculated, in a supercell of 48 atoms whose images lie 10.3 Å apart. There, at one mean-value k-point, away from Γ, VASP relaxed six defect structures with PBEsol, and then, with r²SCAN, the best at each charge that the defect held. A relaxation stops, often at its first step in the second functional, once it is predicted to gain under 4 meV more in the first or 8 meV in the second, and that gain is counted. One that runs out of steps may have up to 50 meV left. The size correction (after Kumagai and Oba) uses a static permittivity of 9.6 to 10.7 by axis.", "The remaining notes are on the crystal's structure and ground state.", "r²SCAN puts Cu's and Ag's filled d levels too high, so such a compound's gap is typically 0.6 to 1.1 eV too narrow, and can close."], "values": {"host_band_gap_eV": 1.86, "stable_charges": [0, -1], "transition_levels": [{"charges": "0/-1", "above_valence_band_eV": 0.1, "below_conduction_band_eV": 1.77, "kind": "shallow acceptor"}], "formation_energy_with_fermi_level_at_valence_band_top_eV": {"0": 1.04, "-1": 1.14}, "formation_energy_with_fermi_level_in_mid_gap_eV": 0.21, "growth_for_these_energies": {"favours_the_defect": "most", "chemical_potentials_from_elements_at_0_K_eV": {"Cu": -0.01}, "in_equilibrium_with": ["the phases into which the crystal would decompose, in its place", "solid CdSe from the Materials Project", "solid Cu₄Si from our own calculations", "solid Cd₄SiSe₆ from the Materials Project", "solid Cu₂CdSiSe₄ from the Materials Project"]}}, "structure": {"cell": {"a": 11.878, "b": 5.59, "c": 5.598, "beta": 117.18}, "sites": [["Cu", "4c", 0.2504, 0, 0.2791], ["Cd", "2a", 0, 0.4972, 0], ["Si", "2b", 0, 0.018, 0.5], ["Se", "4c", 0.1342, 0.7866, 0.8546], ["S", "4c", 0.1269, 0.2277, 0.4059]], "relaxed_in": "r²SCAN", "starting_structure": "a calculated one from the Open Quantum Materials Database"}, "ground_state": {"method": "r²SCAN", "program": "our DFT code", "energy_above_hull_meV_per_atom": 12, "magnetic_order": "none"}, "notes_on_the_results": {"notes": ["Aligned by the mean electrostatic potential, HSE06's valence-band top lies 0.65 eV below r²SCAN's, and its conduction-band bottom 0.13 eV above r²SCAN's, whose gap is 1.08 eV with the supercell's settings. Unless it is said below, a deep level stays put while those edges move, so its depth changes by that edge's shift.", "The level (0/−1) is shallow: no deeper state of its hole was found by a search that began in PBEsol, and a hydrogen-like model with a calculated band mass of 0.74 free-electron masses binds it by roughly 0.095 eV.", "At a charge of −1, its 2 nearest S (at first 2.28 Å away) move by under 0.05 Å on average, and its 2 nearest Se (at first 2.44 Å away) move about 0.1 Å inwards.", "These energies put the crystal 12 meV per atom above its competing phases of other formulas, which is within the functional's error, so it is taken as level with them, which narrows the chemical potentials' range or fixes them.", "With the Fermi level less than 0.73 eV below the conduction-band bottom its energy is below zero, so it would form until it had pushed the Fermi level back."], "on_the_method": {"known_error": "This sort of defect wasn't checked systematically, but donors' levels deeper than 0.1 eV were 0.4 eV from measured ones on average, and anion vacancies' 0.6 eV; formation energies were 0.5 eV off for Schottky and Frenkel pairs, nearly all in halides, and a like calculation of neutral oxygen vacancies was 0.8 eV off."}}, "run_times": {"this_property": ["Our DFT code, r²SCAN single point (8 atoms, 60 k-points): 9 s on 4 vCPUs (Intel Xeon 6975P-C).", "Our DFT code, HSE06 single point with band energies (8 atoms, 5×5×5 k-mesh, bands at 2 k-points): 2.1 min on 16 vCPUs (AMD EPYC).", "Our DFT code, r²SCAN single point with band energies (8 atoms, 128 k-points, bands at 4 k-points): 16 s on 4 vCPUs (AMD EPYC).", "Our DFT code, r²SCAN DFPT Γ-point phonons, permittivity and Born charges with their ground state (8 atoms, 128 k-points, 363-point k-mesh for the density and further k-points of its own for the field's response): 6.0 min on 4 vCPUs (Intel Xeon 6975P-C).", "pydefect, finite-size charge corrections, 5 runs: 2 to 3 s each on 4 vCPUs (AMD EPYC), summing to 13 s.", "Its runs, timed or not, include those on the perfect crystal, and any on an element, but not those behind its hull of competing phases."]}}